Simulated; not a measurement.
{"formula": "Cu2ZnZrS4", "space_group": "I-42m", "property": "band gap under pressure", "method": {"name": "r²SCAN, from cells of slightly less and more volume with the shape and atoms relaxed, at 0 K", "program": "dft", "known_error": "In our tests of r²SCAN on nine mostly stiff crystals without moments, the gap's dE/d ln V was on average 1.0 eV from the measured one and its dE/dP 7 meV per GPa, though a soft crystal's error per GPa can be many times that."}, "notes": ["The remaining notes are on the crystal's structure and ground state.", "r²SCAN puts Cu's and Ag's filled d levels too high, so such a compound's gap is typically 0.6 to 1.1 eV too narrow, and can close."], "values": {"gap_slope_with_pressure_meV_per_GPa": 16.1, "gap_slope_with_log_volume_eV": -1.28, "least_direct_gap_slope_with_log_volume_eV": -1.28, "hydrostatic_bulk_modulus_GPa": 79.4}, "structure": {"cell": {"a": 5.475, "c": 10.6}, "sites": [["Cu", "4d", 0, 0.5, 0.25], ["Zn", "2a", 0, 0, 0], ["Zr", "2b", 0, 0, 0.5], ["S", "8i", 0.2421, 0.2421, 0.1317]], "relaxed_in": "r²SCAN", "starting_structure": "a calculated one from the Alexandria database"}, "ground_state": {"method": "r²SCAN", "program": "dft", "energy_above_hull_meV_per_atom": 68, "band_gap_eV": 1.27, "magnetic_order": "none"}, "notes_on_the_results": {"notes": ["With 2% less and more volume (steps of 0.02 in ln V), and the shape and atoms relaxed, the pressure changes by +1.66 and −1.52 GPa, which is a bulk modulus of 79.4 GPa. Each 1% of volume changes a by 0.28% and c by 0.44%.", "The r²SCAN gap changes by +25 meV when squeezed and by −26 meV when stretched, so dE/d ln V is −1.28 eV and dE/dP is 16.1 meV per GPa.", "The gap stays direct, so the least direct gap has nearly the same slope."]}, "run_times": {"this_property": ["r²SCAN relaxation in a fixed cell, 5 runs (8 atoms, 245 k-points): from 14 s (1 step) to 24 s (3 steps) on 4 vCPUs (Intel Xeon), summing to 95 s.", "r²SCAN single point with band energies, 3 runs (8 atoms, 75 k-points, bands at 41 k-points): 9 to 10 s each on 4 vCPUs, summing to 29 s.", "Together these used 8.3 vCPU-minutes."]}}